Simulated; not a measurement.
{"formula": "Ti2AuZn3", "space_group": "Fmmm", "property": "Mössbauer parameters", "of": {"nucleus": "197Au"}, "method": {"name": "r²SCAN", "program": "dft", "known_error": "Those of linear gold(I) were 11 to 38% too small, and those of square-planar gold(III) up to 1.9 mm/s off, most of all where the measured one is near zero. These runs use the DFT code's usual PAW data, as the ground state did."}, "notes": ["The hyperfine field rests on the calculated magnetic order, leaves out its orbital and dipolar parts, which can be as large, and isn't given as a value. It has hardly been tested at this nucleus, and may be several times off.", "Spin–orbit coupling is left out, which can move the gradients at and beside Au. In our tests it moved some heavy elements' by next to nothing, and Bi's in Bi₂Se₃ by over half.", "The gradients are those of the magnetic state, whose order, uneven filling of the orbitals or slight distortion can give a site a gradient or an asymmetry that the structure's symmetry forbids.", "The line was fitted to shifts from −1.47 to +2.45 mm/s, so one outside that range may be further off.", "The remaining notes are on the crystal's structure and ground state.", "r²SCAN can give a metal moments that are too large, or that the real one lacks, and can choose the wrong order."], "caution": "The crystal's structure or ground state is in some doubt; see the notes after the results.", "values": {"sites": {"Au": {"isomer_shift_mm_per_s": null, "quadrupole_splitting_mm_per_s": 2.49, "Vzz_1e21_V_per_m2": 23.5, "asymmetry": 0.03, "Vzz_axis": "along a", "contact_hyperfine_field_T": null}}}, "structure": {"cell": {"a": 5.75, "b": 8.637, "c": 14.991}, "sites": [["Ti", "8f", 0.25, 0.25, 0.25], ["Ti", "8g", 0.2462, 0, 0], ["Au", "8i", 0, 0, 0.1666], ["Zn", "8i", 0, 0, 0.3369], ["Zn", "16m", 0, 0.2448, 0.4187]], "relaxed_in": "r²SCAN", "starting_structure": "a calculated one from the Alexandria database"}, "ground_state": {"method": "r²SCAN", "program": "dft", "energy_above_hull_meV_per_atom": 35, "magnetic_order": "antiferromagnetic", "kind_of_order_is_decided_in_this_method": false}, "notes_on_the_results": {"notes": ["The parameters are for atoms at rest. Velocities are for the γ ray of 77.3 keV. The splitting has the sign of eQVzz, for the ground level's tabulated quadrupole moment Q of +547 mb (Stone, IAEA, INDC(NDS)-0833, 2021).", "At Au the isomer shift comes out as +4.56 mm/s.", "At Au the calculation gives a contact hyperfine field of size 14.8 T.", "By Löwdin's projections in the DFT code, Au's d orbitals hold 9.62 electrons, and dxy + dx²−y² − (dxz + dyz)/2 − dz² is −0.06, with z along the axis of Vzz. These counts move charge from anions to cations, so they compare only between sites with like neighbours, and to about 0.03 electron. A positive imbalance makes Vzz more positive, but uneven p orbitals, which aren't counted, often outweigh it.", "The isomer shift is against a source in Pt, from the density at the nucleus by a straight line that is fitted to the measured shifts of 12 sites. It misses those by nearly a fifth of their range, so the shift isn't given as a value.", "The remaining notes are on the crystal's structure and ground state.", "The magnetic order is undecided, since the lowest states are too close to rank with confidence."]}, "run_times": {"this_property": ["r²SCAN single point with electric field gradients (24 atoms, 540 k-points, spin-polarised): 2.8 min on 16 vCPUs (Intel Xeon).", "r²SCAN single point with electric field gradients on a coarser k-mesh as a check (24 atoms, 240 k-points, spin-polarised): 2.5 min on 16 vCPUs (Intel Xeon).", "r²SCAN single point (24 atoms, 240 k-points, spin-polarised): 3.9 min on 16 vCPUs (AMD EPYC).", "Together these used 2.5 vCPU-hours."]}}